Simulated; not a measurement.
{"formula": "EuGeTeO6", "space_group": "P312", "property": "lattice thermal conductivity", "of": {"temperature_K": 300}, "method": {"name": "harmonic phonons by finite displacements in r²SCAN", "program": "The DFT code for the forces and phonopy 4.13 for the interpolation, with our own scripts for the force constants and sums"}, "notes": ["The electrons are smeared by 0.15 eV, which weakens any anomaly that comes from the Fermi surface.", "The k-points can move a metal's low modes far: in our tests a denser mesh raised one by half in one metal, and made a large imaginary one real in another.", "r²SCAN can invent an imaginary mode in a magnetic metal: in our test it gave a stable ferromagnet (hcp Co) a large one, in two programs.", "The values leave out spin–orbit coupling.", "The remaining notes are on the crystal's structure and ground state.", "r²SCAN can make the volume of a compound of divalent Eu 5% too small.", "Going by its formulas, the lowest mixture of competing phases holds more trivalent Eu than the crystal does. r²SCAN binds that ion too weakly, and so puts the crystal too low against that mixture, by up to about 70 meV per atom.", "r²SCAN can choose the wrong magnetic order in a metal."], "caution": "Some of these results are doubtful; see the notes after them.", "values": {"conductivity_W_per_m_K": null}, "structure": {"cell": {"a": 5.112, "c": 5.316}, "sites": [["Eu", "1a", 0, 0, 0], ["Ge", "1d", "1/3", "2/3", 0.5], ["Te", "1f", "2/3", "1/3", 0.5], ["O", "6l", 0.0067, 0.3816, 0.703]], "relaxed_in": "r²SCAN", "starting_structure": "a calculated one from the Open Quantum Materials Database"}, "ground_state": {"method": "r²SCAN", "program": "dft", "energy_above_hull_meV_per_atom": 30, "magnetic_order": "antiferromagnetic", "kind_of_order_is_decided_in_this_method": false}, "notes_on_the_results": {"notes": ["No conductivity was calculated, since the Boltzmann equation needs every phonon to be real.", "Harmonic force constants are symmetric, but those from this crystal's frozen waves depart from that by up to 0.62 eV/Å², where under 0.01 is usual. So the waves' forces are unsound, perhaps because the electrons didn't keep one state as the atoms moved, and they don't show whether the crystal would distort. None of the spectrum's numbers counts as a value.", "The imaginary modes weren't calculated again with more k-points, although too few can make one where the bands are steep.", "There are imaginary modes at 2 of the 4 wavevectors that were calculated. The lowest calculated mode is 285i cm⁻¹ at M. It has 95% of its kinetic energy on O, and moves the atoms mostly perpendicular to c. O moves furthest.", "The remaining notes are on the crystal's structure and ground state.", "The magnetic order is undecided, since the lowest states are too close to rank with confidence.", "r²SCAN puts europium's filled 4f states too high, which often closes a gap. In that functional the crystal's electrons nearly fill whole bands, so the real one may well be a semiconductor."], "on_the_method": {"known_error": "This calculation's forces are unsound, so the errors that the method had in our tests don't apply to it."}}, "run_times": {"this_property": ["r²SCAN single point, 47 runs (spin-polarised): from 17 s (18 atoms, 324 k-points) to 11 min (36 atoms, 162 k-points) on 16 vCPUs, summing to 3.4 h.", "phonopy, phonon spectrum and thermal properties from given force constants (9 atoms): 2 s on 4 vCPUs (AMD EPYC).", "phonopy, phonon density of states from given force constants (9 atoms): 2 s on 4 vCPUs (AMD EPYC).", "Together these used 55 vCPU-hours."]}}